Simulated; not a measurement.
{"series": "A free film of a compound in the phase polar orthorhombic (Pca2₁) with (111) faces, 6 layers of cations thick, in a 1×2 cell, at its crystal's own lattice, with 2 × (OH⁻ added on the polarisation's positive face and H⁺ added on its negative one) in the cell, doped with 1 × (2 La for the host's cation and 1 O vacancy) in the cell", "what_changes": "the compound", "about": "These values are gathered from the members' own records, and the series may have further members that aren't given here. A pair of members is compared in the methods that have both. The methods disagree on it if two put it in opposite orders, each by more than any stated margin, and it's otherwise too close to tell if one is within that margin. Signs are counted likewise. A percentage is null where the mean size is within the margin. Agreement between methods doesn't show that they're right.", "quantities": [{"quantity": "the segregation energy from the middle to the top layer, in eV for each atom of the first-named dopant", "methods_and_checks": ["Single points, in VASP unless another code is named, on r²SCAN+rVV10 structures that the learned potential PET-MAD searched, at 0 K with static nuclei. One-shot HSE06 is HSE06's energy and levels on r²SCAN+rVV10's orbitals, without self-consistency. Each member is in the lowest form that was found to keep its phase and its dopants' depth, and their sites in those needn't be alike. r²SCAN+rVV10's segregation energies, against 4 estimated from annealed surfaces (Y in ZrO2 and Al2O3, Ca in MgO and Mg in Al2O3): 143% off on average (our mark is 50%), and 3 are too large in size; 4 of 4 have the right sign. This missed our marks. Their trends across dopants, and the solution energies, are unchecked. A search with twice the effort, from another seed, found a lower form, by over 0.05 eV a cell, in 3 of 35 of the dopants' depths that keep their phase. The largest gain was 1.05 eV a cell, or 70% of their mean solution energy."], "members": [{"member": "HfO2", "note": "Its record lists doubts. Its top is the polarisation's negative face.", "r²SCAN+rVV10": -1.862, "r²SCAN": -1.822, "PBEsol": -1.629, "LDA": -1.671, "one-shot HSE06": -1.803}, {"member": "ZrO2", "note": "Its record lists doubts. Its top is the polarisation's negative face.", "r²SCAN+rVV10": -1.593, "r²SCAN": -1.574, "PBEsol": -1.443, "LDA": -1.458}, {"member": "Hf0.5Zr0.5O2", "note": "Its record lists doubts. Its top is the polarisation's negative face.", "r²SCAN+rVV10": -1.866, "r²SCAN": -1.825, "PBEsol": -1.684, "LDA": -1.734, "one-shot HSE06": -1.846}], "agreement": {"margin": 0.03, "all methods": {"on_each_member's_sign": {"agree": 3, "disagree": 0}, "on_each_pair's_order": {"agree": 2, "disagree": 0, "too_close_to_tell": 1}}, "r²SCAN against r²SCAN+rVV10": {"on_each_member's_sign": {"agree": 3, "disagree": 0}, "on_each_pair's_order": {"agree": 2, "disagree": 0, "too_close_to_tell": 1}, "mean_difference": 0.0333, "mean_absolute_difference_as_percent_of_the_mean_size": 1.9, "mean_absolute_difference_in_changes_between_members_as_percent_of_their_mean_size": 8.1}, "PBEsol against r²SCAN+rVV10": {"on_each_member's_sign": {"agree": 3, "disagree": 0}, "on_each_pair's_order": {"agree": 2, "disagree": 0, "too_close_to_tell": 1}, "mean_difference": 0.188, "mean_absolute_difference_as_percent_of_the_mean_size": 10.6, "mean_absolute_difference_in_changes_between_members_as_percent_of_their_mean_size": 30.4}, "LDA against r²SCAN+rVV10": {"on_each_member's_sign": {"agree": 3, "disagree": 0}, "on_each_pair's_order": {"agree": 2, "disagree": 0, "too_close_to_tell": 1}, "mean_difference": 0.153, "mean_absolute_difference_as_percent_of_the_mean_size": 8.6, "mean_absolute_difference_in_changes_between_members_as_percent_of_their_mean_size": 21.6}, "one-shot HSE06 against r²SCAN+rVV10": {"on_each_member's_sign": {"agree": 2, "disagree": 0}, "on_each_pair's_order": {"agree": 0, "disagree": 0, "too_close_to_tell": 1}, "mean_difference": 0.0395, "mean_absolute_difference_as_percent_of_the_mean_size": 2.1, "mean_absolute_difference_in_changes_between_members_as_percent_of_their_mean_size": null}}}, {"quantity": "the segregation energy from the middle to the bottom layer, in eV for each atom of the first-named dopant", "methods_and_checks": ["Single points, in VASP unless another code is named, on r²SCAN+rVV10 structures that the learned potential PET-MAD searched, at 0 K with static nuclei. One-shot HSE06 is HSE06's energy and levels on r²SCAN+rVV10's orbitals, without self-consistency. Each member is in the lowest form that was found to keep its phase and its dopants' depth, and their sites in those needn't be alike. r²SCAN+rVV10's segregation energies, against 4 estimated from annealed surfaces (Y in ZrO2 and Al2O3, Ca in MgO and Mg in Al2O3): 143% off on average (our mark is 50%), and 3 are too large in size; 4 of 4 have the right sign. This missed our marks. Their trends across dopants, and the solution energies, are unchecked. A search with twice the effort, from another seed, found a lower form, by over 0.05 eV a cell, in 3 of 35 of the dopants' depths that keep their phase. The largest gain was 1.05 eV a cell, or 70% of their mean solution energy."], "members": [{"member": "HfO2", "note": "Its record lists doubts. Its top is the polarisation's negative face.", "r²SCAN+rVV10": -2.366, "r²SCAN": -2.35, "PBEsol": -2.151, "LDA": -2.239, "one-shot HSE06": -2.375}, {"member": "ZrO2", "note": "Its record lists doubts. Its top is the polarisation's negative face.", "r²SCAN+rVV10": -2.031, "r²SCAN": -2.026, "PBEsol": -1.927, "LDA": -2.009, "one-shot HSE06": -2.143}, {"member": "Hf0.5Zr0.5O2", "note": "Its record lists doubts. Its top is the polarisation's negative face.", "r²SCAN+rVV10": -2.336, "r²SCAN": -2.296, "PBEsol": -2.184, "LDA": -2.335, "one-shot HSE06": -2.379}], "agreement": {"margin": 0.03, "all methods": {"on_each_member's_sign": {"agree": 3, "disagree": 0}, "on_each_pair's_order": {"agree": 2, "disagree": 1}}, "r²SCAN against r²SCAN+rVV10": {"on_each_member's_sign": {"agree": 3, "disagree": 0}, "on_each_pair's_order": {"agree": 2, "disagree": 0, "too_close_to_tell": 1}, "mean_difference": 0.0203, "mean_absolute_difference_as_percent_of_the_mean_size": 0.9, "mean_absolute_difference_in_changes_between_members_as_percent_of_their_mean_size": 10.4}, "PBEsol against r²SCAN+rVV10": {"on_each_member's_sign": {"agree": 3, "disagree": 0}, "on_each_pair's_order": {"agree": 2, "disagree": 0, "too_close_to_tell": 1}, "mean_difference": 0.157, "mean_absolute_difference_as_percent_of_the_mean_size": 7.0, "mean_absolute_difference_in_changes_between_members_as_percent_of_their_mean_size": 33.1}, "LDA against r²SCAN+rVV10": {"on_each_member's_sign": {"agree": 3, "disagree": 0}, "on_each_pair's_order": {"agree": 2, "disagree": 0, "too_close_to_tell": 1}, "mean_difference": 0.05, "mean_absolute_difference_as_percent_of_the_mean_size": 2.2, "mean_absolute_difference_in_changes_between_members_as_percent_of_their_mean_size": 37.6}, "one-shot HSE06 against r²SCAN+rVV10": {"on_each_member's_sign": {"agree": 3, "disagree": 0}, "on_each_pair's_order": {"agree": 2, "disagree": 0, "too_close_to_tell": 1}, "mean_difference": -0.0547, "mean_absolute_difference_as_percent_of_the_mean_size": 2.4, "mean_absolute_difference_in_changes_between_members_as_percent_of_their_mean_size": 30.7}}}, {"quantity": "the solution energy in the middle, against the dopants' and the host's own compounds, in eV for each atom of the first-named dopant", "methods_and_checks": ["Single points, in VASP unless another code is named, on r²SCAN+rVV10 structures that the learned potential PET-MAD searched, at 0 K with static nuclei. One-shot HSE06 is HSE06's energy and levels on r²SCAN+rVV10's orbitals, without self-consistency. Each member is in the lowest form that was found to keep its phase and its dopants' depth, and their sites in those needn't be alike. r²SCAN+rVV10's segregation energies, against 4 estimated from annealed surfaces (Y in ZrO2 and Al2O3, Ca in MgO and Mg in Al2O3): 143% off on average (our mark is 50%), and 3 are too large in size; 4 of 4 have the right sign. This missed our marks. Their trends across dopants, and the solution energies, are unchecked. A search with twice the effort, from another seed, found a lower form, by over 0.05 eV a cell, in 3 of 35 of the dopants' depths that keep their phase. The largest gain was 1.05 eV a cell, or 70% of their mean solution energy."], "members": [{"member": "HfO2", "note": "Its record lists doubts. Its top is the polarisation's negative face.", "r²SCAN+rVV10": 0.797, "r²SCAN": 0.774, "PBEsol": 0.616, "LDA": 0.548, "one-shot HSE06": 0.694}, {"member": "ZrO2", "note": "Its record lists doubts. Its top is the polarisation's negative face.", "r²SCAN+rVV10": 0.607, "r²SCAN": 0.588, "PBEsol": 0.452, "LDA": 0.395, "one-shot HSE06": 0.523}, {"member": "Hf0.5Zr0.5O2", "note": "Its record lists doubts. Its top is the polarisation's negative face.", "r²SCAN+rVV10": 0.807, "r²SCAN": 0.773, "PBEsol": 0.657, "LDA": 0.634, "one-shot HSE06": 0.716}], "agreement": {"margin": 0.03, "all methods": {"on_each_member's_sign": {"agree": 3, "disagree": 0}, "on_each_pair's_order": {"agree": 2, "disagree": 0, "too_close_to_tell": 1}}, "r²SCAN against r²SCAN+rVV10": {"on_each_member's_sign": {"agree": 3, "disagree": 0}, "on_each_pair's_order": {"agree": 2, "disagree": 0, "too_close_to_tell": 1}, "mean_difference": -0.0253, "mean_absolute_difference_as_percent_of_the_mean_size": 3.4, "mean_absolute_difference_in_changes_between_members_as_percent_of_their_mean_size": 7.5}, "PBEsol against r²SCAN+rVV10": {"on_each_member's_sign": {"agree": 3, "disagree": 0}, "on_each_pair's_order": {"agree": 2, "disagree": 0, "too_close_to_tell": 1}, "mean_difference": -0.162, "mean_absolute_difference_as_percent_of_the_mean_size": 22.0, "mean_absolute_difference_in_changes_between_members_as_percent_of_their_mean_size": 15.5}, "LDA against r²SCAN+rVV10": {"on_each_member's_sign": {"agree": 3, "disagree": 0}, "on_each_pair's_order": {"agree": 2, "disagree": 0, "too_close_to_tell": 1}, "mean_difference": -0.211, "mean_absolute_difference_as_percent_of_the_mean_size": 28.7, "mean_absolute_difference_in_changes_between_members_as_percent_of_their_mean_size": 38.0}, "one-shot HSE06 against r²SCAN+rVV10": {"on_each_member's_sign": {"agree": 3, "disagree": 0}, "on_each_pair's_order": {"agree": 2, "disagree": 0, "too_close_to_tell": 1}, "mean_difference": -0.0927, "mean_absolute_difference_as_percent_of_the_mean_size": 12.6, "mean_absolute_difference_in_changes_between_members_as_percent_of_their_mean_size": 9.5}}}, {"quantity": "the solution energy in the top layer, against the dopants' and the host's own compounds, in eV for each atom of the first-named dopant", "methods_and_checks": ["Single points, in VASP unless another code is named, on r²SCAN+rVV10 structures that the learned potential PET-MAD searched, at 0 K with static nuclei. One-shot HSE06 is HSE06's energy and levels on r²SCAN+rVV10's orbitals, without self-consistency. Each member is in the lowest form that was found to keep its phase and its dopants' depth, and their sites in those needn't be alike. r²SCAN+rVV10's segregation energies, against 4 estimated from annealed surfaces (Y in ZrO2 and Al2O3, Ca in MgO and Mg in Al2O3): 143% off on average (our mark is 50%), and 3 are too large in size; 4 of 4 have the right sign. This missed our marks. Their trends across dopants, and the solution energies, are unchecked. A search with twice the effort, from another seed, found a lower form, by over 0.05 eV a cell, in 3 of 35 of the dopants' depths that keep their phase. The largest gain was 1.05 eV a cell, or 70% of their mean solution energy."], "members": [{"member": "HfO2", "note": "Its record lists doubts. Its top is the polarisation's negative face.", "r²SCAN+rVV10": -1.065, "r²SCAN": -1.048, "PBEsol": -1.013, "LDA": -1.123, "one-shot HSE06": -1.109}, {"member": "ZrO2", "note": "Its record lists doubts. Its top is the polarisation's negative face.", "r²SCAN+rVV10": -0.986, "r²SCAN": -0.986, "PBEsol": -0.991, "LDA": -1.063}, {"member": "Hf0.5Zr0.5O2", "note": "Its record lists doubts. Its top is the polarisation's negative face.", "r²SCAN+rVV10": -1.059, "r²SCAN": -1.051, "PBEsol": -1.027, "LDA": -1.1, "one-shot HSE06": -1.13}], "agreement": {"margin": 0.03, "all methods": {"on_each_member's_sign": {"agree": 3, "disagree": 0}, "on_each_pair's_order": {"agree": 1, "disagree": 0, "too_close_to_tell": 2}}, "r²SCAN against r²SCAN+rVV10": {"on_each_member's_sign": {"agree": 3, "disagree": 0}, "on_each_pair's_order": {"agree": 2, "disagree": 0, "too_close_to_tell": 1}, "mean_difference": 0.00833, "mean_absolute_difference_as_percent_of_the_mean_size": 0.8, "mean_absolute_difference_in_changes_between_members_as_percent_of_their_mean_size": 21.5}, "PBEsol against r²SCAN+rVV10": {"on_each_member's_sign": {"agree": 3, "disagree": 0}, "on_each_pair's_order": {"agree": 1, "disagree": 0, "too_close_to_tell": 2}, "mean_difference": 0.0263, "mean_absolute_difference_as_percent_of_the_mean_size": 2.9, "mean_absolute_difference_in_changes_between_members_as_percent_of_their_mean_size": 72.2}, "LDA against r²SCAN+rVV10": {"on_each_member's_sign": {"agree": 3, "disagree": 0}, "on_each_pair's_order": {"agree": 2, "disagree": 0, "too_close_to_tell": 1}, "mean_difference": -0.0587, "mean_absolute_difference_as_percent_of_the_mean_size": 5.7, "mean_absolute_difference_in_changes_between_members_as_percent_of_their_mean_size": 45.6}, "one-shot HSE06 against r²SCAN+rVV10": {"on_each_member's_sign": {"agree": 2, "disagree": 0}, "on_each_pair's_order": {"agree": 0, "disagree": 0, "too_close_to_tell": 1}, "mean_difference": -0.0575, "mean_absolute_difference_as_percent_of_the_mean_size": 5.4, "mean_absolute_difference_in_changes_between_members_as_percent_of_their_mean_size": null}}}, {"quantity": "the change in the top's vacuum level over the bottom's, with the dopants in the top layer, in eV", "methods_and_checks": ["Single points, in VASP unless another code is named, on r²SCAN+rVV10 structures that the learned potential PET-MAD searched, at 0 K with static nuclei. One-shot HSE06 is HSE06's energy and levels on r²SCAN+rVV10's orbitals, without self-consistency. Each member is in the lowest form that was found to keep its phase and its dopants' depth, and their sites in those needn't be alike. It hasn't been checked against measurements. A search with twice the effort, from another seed, found a lower form, by over 0.05 eV a cell, in 3 of 35 of the dopants' depths that keep their phase. The largest gain was 1.05 eV a cell, or 70% of their mean solution energy. With hydrogen on the faces, the levels depend on which of several nearly tied arrangements is lowest. In 33 of our first 94 watered films with several forms, those within 0.1 eV of each other differed by over 0.5 eV in the vacuum's step, and by up to 1.9 eV, or 30% of an ionisation energy. A doped film often has several nearly tied forms, and which is lowest can change the vacuum's step by 1 eV, or as much as its whole size."], "members": [{"member": "HfO2", "note": "Its record lists doubts. Its top is the polarisation's negative face.", "r²SCAN+rVV10": -0.6, "r²SCAN": -0.6, "PBEsol": -0.57, "LDA": -0.59}, {"member": "ZrO2", "note": "Its record lists doubts. Its top is the polarisation's negative face.", "r²SCAN+rVV10": -0.56, "r²SCAN": -0.56, "PBEsol": -0.55, "LDA": -0.55}, {"member": "Hf0.5Zr0.5O2", "note": "Its record lists doubts. Its top is the polarisation's negative face.", "r²SCAN+rVV10": -0.55, "r²SCAN": -0.55, "PBEsol": -0.54, "LDA": -0.55}], "agreement": {"margin": 0.05, "all methods": {"on_each_member's_sign": {"agree": 3, "disagree": 0}, "on_each_pair's_order": {"agree": 0, "disagree": 0, "too_close_to_tell": 3}}, "r²SCAN against r²SCAN+rVV10": {"on_each_member's_sign": {"agree": 3, "disagree": 0}, "on_each_pair's_order": {"agree": 0, "disagree": 0, "too_close_to_tell": 3}, "mean_difference": 0.0, "mean_absolute_difference_as_percent_of_the_mean_size": 0.0, "mean_absolute_difference_in_changes_between_members_as_percent_of_their_mean_size": null}, "PBEsol against r²SCAN+rVV10": {"on_each_member's_sign": {"agree": 3, "disagree": 0}, "on_each_pair's_order": {"agree": 0, "disagree": 0, "too_close_to_tell": 3}, "mean_difference": 0.0167, "mean_absolute_difference_as_percent_of_the_mean_size": 2.9, "mean_absolute_difference_in_changes_between_members_as_percent_of_their_mean_size": null}, "LDA against r²SCAN+rVV10": {"on_each_member's_sign": {"agree": 3, "disagree": 0}, "on_each_pair's_order": {"agree": 0, "disagree": 0, "too_close_to_tell": 3}, "mean_difference": 0.00667, "mean_absolute_difference_as_percent_of_the_mean_size": 1.2, "mean_absolute_difference_in_changes_between_members_as_percent_of_their_mean_size": null}}}]}